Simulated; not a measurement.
{"formula": "CuNi4S8", "space_group": "F-43m", "property": "magnetocrystalline anisotropy and orbital moments", "method": {"name": "r²SCAN with spin–orbit coupling, by second variation with a local stand-in for r²SCAN's exchange–correlation kernel in the spins' response", "program": "dft", "known_error": "We haven't tested its orbital moments against measurements."}, "notes": ["Orbital moments are means over a site's atoms, within atomic spheres, in second variation, and positive where parallel to the atom's spin.", "The finest k-mesh has 216 points, with 122 empty bands and a smearing of 0.1 eV."], "caution": "The crystal's structure or ground state is in some doubt; see the notes after the results.", "values": {"anisotropy_constant_MJ_per_m3": null, "orbital_moments_μB": {"spins along a": {"Ni": 0.006}}}, "structure": {"cell": {"a": 9.47}, "sites": [["Cu", "4a", 0, 0, 0], ["Ni", "16e", 0.3774, 0.3774, 0.3774], ["S", "16e", 0.1364, 0.1364, 0.1364], ["S", "16e", 0.6138, 0.6138, 0.6138]], "relaxed_in": "r²SCAN", "starting_structure": "a calculated one from the Alexandria database"}, "ground_state": {"method": "r²SCAN", "program": "dft", "energy_above_hull_meV_per_atom": 52, "magnetic_order": "ferromagnetic", "kind_of_order_is_decided_in_this_method": false}, "notes_on_the_results": {"notes": ["Spin–orbit coupling is added to the collinear state by second variation. In r²SCAN the spin moments within atomic spheres are Ni 0.13 μB.", "The crystal and its order are cubic, so to second order in the coupling no direction is favoured. The fourth-order constant that is left isn't calculated. In a metal it is usually some hundredths of a MJ/m³, but can be much more where an atom has a large orbital moment.", "The remaining notes are on the crystal's structure and ground state.", "The magnetic order is undecided, since the lowest states are too close to rank with confidence. DFT often gives a metal weak moments that the real one lacks, so this one's may not be real."]}, "run_times": {"this_property": ["r²SCAN single point with force-theorem magnetic anisotropy (13 atoms, 6×6×6 k-mesh, spin-polarised): 2.0 min on 4 vCPUs (AMD EPYC)."]}}